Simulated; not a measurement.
{"formula": "K3Ta3O6(BO3)2", "space_group": "P-62m", "property": "relaxed structure and formation energy", "method": {"name": "r²SCAN", "program": "dft", "known_error": "On oxides and halides in our tests, it missed measured formation enthalpies by 0.07 eV per atom and volumes by 1% on average. Its competing phases and elements may have used any of our builds. Put on one zero, their energies agreed within 0.13 meV per atom in nine of ten, but about one magnetic run in fifty ended in another state."}, "notes": ["A learned potential took the relaxation's first steps, and DFT finished it. No distortion of lower symmetry was looked for, except any that an order of spins or orbitals brings, so the crystal may be unstable against one.", "The values with spin–orbit coupling rest on a further run, with no atom moved. All the others leave it out.", "The hull is built from a list of measured and predicted phases of these elements, in the same method. Most of those were relaxed by a learned potential and then loosely by DFT, which in a few left the potential's cell as it was.", "In our tests the cohesive energies of 22 transition metals missed by 0.4 eV per atom on average, and a compound carries its elements' errors in proportion.", "A label such as O1 counts that element's sites, in the structure's order.", "The formation energy is relative to bcc K, bcc Ta, α-rhombohedral B and O₂ molecules.", "Our list of phases has no other structure of this formula, so none was compared.", "In a wide-gap oxide of Ti, V, Nb, Ta, Mo or W, the gap in r²SCAN is typically 0 to 15% below the measured edge of absorption, by our tests."], "values": {"formation_energy_eV_per_atom": -2.869, "energy_above_hull_meV_per_atom": 0, "cohesive_energy_eV_per_atom": 6.51, "band_gap_eV": 3.25, "gap_is_direct": false, "least_direct_gap_eV": 3.33, "density_g_per_cm3": 5.54, "volume_Å3_per_atom": 13.1, "magnetic_order": "none", "formation_energy_with_spin_orbit_eV_per_atom": -2.866, "band_gap_with_spin_orbit_eV": 3.22, "least_direct_gap_with_spin_orbit_eV": 3.31, "dimensions_of_bonding": 3, "is_polar": false, "nearest_neighbours_Å": {"B–O": 1.37, "Ta–O": 1.94, "K–O": 2.78}, "neighbours": {"K": "13 O at 2.78 to 3.14 Å", "Ta": "6 O (2 at 1.94, 2 at 1.96 and 2 at 2.03 Å) [TaO₆ octahedron, angles 87 to 93°]", "B": "3 O at 1.37 Å", "O1": "2 Ta at 1.96 Å (171° apart) and 3 K (1 at 2.92 and 2 at 3.13 Å)", "O2": "2 Ta at 1.94 Å (150° apart) and 2 K at 2.78 Å", "O3": "1 B at 1.37 Å, 1 Ta at 2.03 Å (B–O–Ta 171°) and 4 K (2 at 2.92 and 2 at 3.14 Å)"}, "shortest_distances_of_other_pairs_Å": {"K–B": 3.31, "K–Ta": 3.64, "Ta–Ta": 3.76, "K–K": 3.9}, "lowest_mixture_of_other_formulas": [{"formula": "KTaO3", "space_group": "Pm-3m", "share_of_atoms": 0.487, "formation_energy_eV_per_atom": -2.928, "structure_is_from": "the Materials Project"}, {"formula": "K5B19O31", "space_group": "C2/c", "share_of_atoms": 0.289, "formation_energy_eV_per_atom": -2.596, "structure_is_from": "the Materials Project"}, {"formula": "K2Ta4O11", "space_group": "R-3c", "share_of_atoms": 0.224, "formation_energy_eV_per_atom": -3.022, "structure_is_from": "the Materials Project"}], "energy_above_that_mixture_meV_per_atom": -16}, "measured": ["Measured at an unlisted temperature: a = 8.782 Å and c = 3.899 Å (Abrahams et al., The Journal of Chemical Physics, 1981; COD 1510736). The relaxed volume is 0.6% larger. In the measured cell, the relaxed fractional coordinates put every atom within 0.02 Å of its measured place.", "The measured optical gap is 4.2 eV, at an unstated temperature, taken here to be of the form with space group P-62m (Kurihara et al., Chemistry Letters, 2006).", "Measured: band gap 4.0 eV (powder, polymerisable complex gel synthesis).", "Measured: band gap 4.0 eV (tungsten bronze).", "Measured: density 5.61 g/cm³ (single crystal, measured density).", "Measured: volume 13.02 Å³/atom (diffraction)."], "structure": {"cell": {"a": 8.804, "c": 3.904}, "sites": [["K", "3f", 0.4045, 0, 0], ["Ta", "3g", 0.7537, 0, 0.5], ["B", "2d", "1/3", "2/3", 0.5], ["O", "3f", 0.7367, 0, 0], ["O", "3g", 0.1802, 0, 0.5], ["O", "6k", 0.1879, 0.6846, 0.5]], "relaxed_in": "r²SCAN", "before_relaxation": {"source": "a measured one from the Crystallography Open Database", "space_group": "P-62m", "cell": {"a": 8.782, "c": 3.899}, "sites": [["K", "3f", 0.4043, 0, 0], ["Ta", "3g", 0.7536, 0, 0.5], ["B", "2d", "1/3", "2/3", 0.5], ["O", "3f", 0.7372, 0, 0], ["O", "3g", 0.1815, 0, 0.5], ["O", "6k", 0.1872, 0.6837, 0.5]]}}, "notes_on_the_results": {"notes": ["Through its 6 O, Ta shares corners with 4 Ta (Ta–O–Ta 150 to 171°) and 2 B. Through its 3 O, B shares corners with 3 Ta. That count leaves out K.", "The relaxed crystal is itself among the listed phases, one from the Materials Project, and the Materials Project or the COD lists a sample in its space group.", "No moments survive from a start with parallel spins.", "The band gap is indirect, from A to Γ. The least direct gap lies at Γ."]}, "run_times": {"relaxation_and_ground_state": ["r²SCAN single point, 3 runs (20 atoms): from 16 s (54 k-points, spin-polarised) to 41 s (250 k-points) on 4 vCPUs, summing to 75 s.", "r²SCAN relaxation (20 atoms, 54 k-points, 6 steps): 24 s on 4 vCPUs (Intel Xeon 6975P-C).", "r²SCAN single point with band energies, 2 runs (20 atoms, 54 k-points): 20 s (bands at 54 k-points) and 54 s (bands at 12 k-points) on 4 vCPUs (AMD EPYC).", "r²SCAN+SOC single point with band energies (20 atoms, 45 k-points, bands at 10 k-points): 46 s on 4 vCPUs (Intel Xeon 6975P-C).", "Together these used 15 vCPU-minutes."]}}